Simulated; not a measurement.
{"formula": "Ca2AuN", "space_group": "R-3m", "property": "orbital make-up of the electronic states", "method": {"name": "r²SCAN, with Löwdin's projections of the states", "program": "our DFT code", "known_error": "In our tests on 61 crystals, our DFT code and VASP agreed within 0.05 eV on a centre and 1 point on a share nine times in ten, but another choice of orbitals often changes a share by 10 to 60% of itself, and typically moves a centre by 0.1 eV, or by 0.3 for an early metal's d and 0.7 for a metal's p."}, "notes": ["Our DFT code projects the states on free atoms' orbitals, made orthogonal by Löwdin's method, and our own script averages over energy, so counts and shares are approximate.", "A shell's centre is the mean energy of the middle 80% of its filled states, over all its element's atoms, and its marks are the means around their 10% and 90% points. Its count includes its share of the bonds, so a formally empty shell has one too.", "What a shell has below the lowest energy that is counted, as in the 2s bands of N, O and F, is left out, so its count can be short.", "Energies are from the valence-band top, and states are counted down to −12 eV. A shell may have gaps between its marks, so its centre is a mean and needn't be a level. Weight in a distant band can pull a mark far out, and the centre too.", "The shares of the highest filled and the lowest empty state are means over any states that are degenerate with them. Those within 0.3 eV can differ, since a flatter band nearby can outweigh that state.", "The empty d shell of Ca is projected on for the shares, and not for the counts.", "The d shell of Ca is wide enough to take in part of the neighbours' states, so its weight in the filled states can be too high.", "These states are calculated without spin–orbit coupling, which would split Au 5d.", "The remaining notes are on the crystal's structure and ground state.", "With spin–orbit coupling a gap in r²SCAN is usually too narrow, so it needn't be nearer the real one than the gap without."], "caution": "Some of these results are doubtful; see the notes after them.", "values": {"filled_shells": {"Au 5d": {"electrons_per_atom": 9.9, "centre_eV": -3.2, "lower_mark_eV": -3.6, "upper_mark_eV": -2.5}, "N 2p": {"electrons_per_atom": 4.8, "centre_eV": -0.37, "lower_mark_eV": -1.1, "upper_mark_eV": 0.0}}, "shares_within_0.3_eV_of_the_valence_band_top_percent": {"N 2p": 75, "Ca 3d": 19, "Au 5d": 1, "the rest": 6}, "shares_within_0.3_eV_of_the_conduction_band_bottom_percent": {"Ca 3d": 35, "N 2p": 3, "Au 5d": 1, "the rest": 61}, "shares_of_the_highest_filled_state_percent": {"N 2p": 78, "Ca 3d": 19, "Au 5d": 1, "the rest": 2}, "shares_of_the_lowest_empty_state_percent": {"Ca 3d": 40, "the rest": 60}}, "structure": {"cell": {"a": 3.632, "c": 21.17}, "sites": [["Ca", "6c", 0, 0, 0.225], ["Au", "3a", 0, 0, 0], ["N", "3b", 0, 0, 0.5]], "relaxed_in": "r²SCAN", "starting_structure": "a calculated one from the Alexandria database"}, "ground_state": {"method": "r²SCAN", "program": "our DFT code", "energy_above_hull_meV_per_atom": 18, "magnetic_order": "none"}, "notes_on_the_results": {"notes": ["The rest of the states lies in shells that aren't named, such as most elements' outer s, or in no orbital, as between the atoms. At the conduction-band bottom it is so large that the named shells are a poor description. Most metals' empty p shells aren't projected on, so their neighbours' counts and shares take in part of that weight.", "The remaining notes are on the crystal's structure and ground state.", "The crystal lies 18 meV per atom above another structure of this formula, a measured one (COD 1510065) in space group Cmcm.", "At its size, the gap in r²SCAN is typically 20 to 40% too narrow, by our tests, and can be under half the real one."]}, "run_times": {"this_property": ["Our DFT code, r²SCAN single point with density of states, 2 runs (4 atoms, 10×10×10 k-mesh, 18×18×18 k-mesh for the density of states): 8 s each on 16 vCPUs (AMD EPYC).", "Of these, the runs added for the analysis of the shells (methods run: r²SCAN) used 2.1 vCPU-minutes.", "Of these, the runs added for the analysis of the band edges (methods run: r²SCAN) used 2.1 vCPU-minutes.", "A calculation may also rest on runs that weren't added for it."]}}